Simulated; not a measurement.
{"formula": "Al2TiBr8", "space_group": "C2/c", "property": "magnetic ground state among collinear orders", "method": {"name": "r²SCAN+U+rVV10 (U = 1.4 eV on Ti)", "program": "dft", "known_error": "On oxides and halides with a U in our tests, it told rightly whether a magnet has a net moment or is an antiferromagnet in 158 of 184, missed measured ordered moments by 0.3 μB on average, and gave an order to 10 of 11 that really have none. Its competing phases and elements may have used any of our builds. Put on one zero, their energies agreed within 0.13 meV per atom in nine of ten, but about one magnetic run in fifty ended in another state."}, "notes": ["The moments are spins alone, and a site's is that within a sphere whose radius is about 0.4 of its atom's shortest bond.", "In our tests on five chlorides and bromides, the gap in r²SCAN with a U was up to 1.5 eV too narrow."], "caution": "Some of these results are doubtful; see the notes after them.", "values": {"magnetic_order": "antiferromagnetic", "kind_of_order_is_decided_in_this_method": true, "net_moment_μB_per_formula_unit": 0.0, "site_moments_μB": {"Ti": [1.63, -1.63]}, "list_of_orders": [{"order": "spins opposed in all of the Ti–Ti pairs at 6.24 Å and half at 7.78 Å", "energy_meV_per_magnetic_atom": -1.2}, {"order": "spins opposed in all of the Ti–Ti pairs at 6.24 Å and none at 7.78 Å", "energy_meV_per_magnetic_atom": -1.2}, {"order": "the ground state's order (spins opposed in all of the Ti–Ti pairs at 6.24 Å and all at 7.78 Å)", "energy_meV_per_magnetic_atom": -1.1}, {"order": "spins opposed in half of the Ti–Ti pairs at 6.24 Å and all at 7.78 Å", "energy_meV_per_magnetic_atom": -0.6}, {"order": "parallel spins", "energy_meV_per_magnetic_atom": 0}]}, "structure": {"cell": {"a": 18.126, "b": 7.93, "c": 12.481, "beta": 131.56}, "sites": [["Al", "8f", 0.0896, 0.2552, 0.0332], ["Ti", "4e", 0, 1.0095, 0.25], ["Br", "8f", 0.0709, 0.2396, 0.6887], ["Br", "8f", 0.0896, 0.2594, 0.2209], ["Br", "8f", 0.1597, 0.0066, 0.0347], ["Br", "8f", 0.1692, 0.4878, 0.0515]], "relaxed_in": "r²SCAN+U+rVV10 (U = 1.4 eV on Ti)", "starting_structure": "a calculated one from the Materials Project"}, "ground_state": {"method": "r²SCAN+U+rVV10", "program": "dft", "energy_above_hull_meV_per_atom": 0}, "notes_on_the_results": {"notes": ["By their coarse meshes of k-points, the list's energies can be several meV off.", "Spins are opposed in all of the Ti–Ti pairs at 6.24 Å and in all at 7.78 Å. The spins form alternating (001) layers, 4.7 Å apart. With its spins parallel, the net moment is 2.00 μB per formula unit, which counts the spin outside the spheres too.", "This is the lowest state found from 15 collinear starts. The list's distances and energies, per Ti, are from rougher runs with fewer k-points, on the structure relaxed from parallel spins. With the full k-points, and relaxed only where that promised a gain, this state lies 1.1 meV per Ti below parallel spins. Relaxing this order promised next to no gain, so its structure is the one to which the parallel start relaxed. The list leaves out further states, from −0.6 up.", "The electrons with a U may settle in several states, and this is the lowest that a search found in this cell."]}}